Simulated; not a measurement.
{"title": "On bare monoclinic ZrO₂(-111), SO₂Cl₂ hands one Cl to one Zr atom, while the rest of it bonds to an O atom", "sort": "barrier of a ligand's transfer to an oxide", "process": "A model of a step in thermal atomic layer etching. Materials and reagents are varied systematically, so this pair needn't be a known or workable etch.", "equation": "O* + SO₂Cl₂ → O–SO₂Cl* + Cl*", "notation": "A star marks what is bound to the surface. Each gas is the one written molecule, though some would condense or form dimers, as those of Al and Ga do strongly.", "surface": "bare monoclinic ZrO₂(-111). The reacting atom is one of the top Zr atoms, chosen for its low coordination. It starts with 6 O as neighbours. Only paths that hand the ligand to that atom were searched.", "series": [{"series": "On oxides, SO₂Cl₂ hands one Cl to a metal atom, while the rest of it bonds to an O atom", "what_changes": "the surface", "here": "bare monoclinic ZrO₂(-111)"}, {"series": "On bare monoclinic ZrO₂(-111), a reagent hands one Cl to one Zr atom, while the rest of it bonds to an O atom", "what_changes": "the reagent", "here": "SO₂Cl₂"}], "method": {"slab": "The slab was cut from the bulk crystal, with 3 trilayers, of which the lowest is held. Its back is bare and relaxed. For this record DFT relaxed all but the 36 held atoms of the slab's 108 (Zr₃₆O₇₂), in a periodic cell of 11.97 by 12.18 Å at 114° (1.33 nm²) that is 25 Å high.", "dft": "Plane-wave PAW DFT, with a cutoff of 540 eV (around which the plane waves fade out), the Γ point alone, Gaussian smearing of 0.02 eV and a dipole correction. Each gas is one molecule in a box, at the same cutoff. Structures were converged on r²SCAN+rVV10's own forces, to 0.03 eV/Å unless a doubt says otherwise, by our optimiser, in which a learned potential only chooses the next point. Each energy is then a single point with a search for lower electronic states, magnetic ones included. The values in HSE06-D3(BJ), rev-vdW-DF2, RPBE and ωB97M-V are such single points on r²SCAN+rVV10's structures, and not those methods' own minima or saddles. RPBE has no dispersion term, so can put a state that dispersion binds, as it does a large adsorbed molecule, far too high.", "search": "Paths were searched with the potential PET-MAD (PET-MAD-S 1.6, learned from r²SCAN without spin), with D3(BJ) added. From 16 choices of reacting atoms it relaxed 205 poses with the bonds half made, tried to climb from 21 of them to saddles, and drove the bonds from 20 other starts, and found 23 paths, repeats included. The choices were of these sorts: S goes to a bridging O of the same Zr atom; S goes to a bridging O that isn't bonded to that Zr atom. 5 of the lowest paths were then tried in the DFT run that gave the path that was first chosen. Each saddle has a negative curvature in DFT, and was followed down on both sides. A lower path, or another reaction altogether, may exist. Any barrier between the gas and the path's start wasn't searched for in DFT.", "zero_point_terms": "They are harmonic, from the vibrations of 14 atoms at and around the reacting bonds, with all the others held.", "warnings": "The optimiser's points go through the program's interface for dynamics, which can warn of a trajectory's energy whenever the search jumps to an unrelated structure. A real change of electronic state at a given structure shows against its single point, and is then listed as a doubt."}, "known_errors": ["This sort of step hasn't been checked against measurements on surfaces.", "A search with twice the effort and another seed led DFT to a highest saddle or a product over 0.1 eV lower in 8 of 28 repeated cases (by up to 1.19 eV), and to another sort of outcome in 3. On bare oxides alone, it found a lower one in 4 of 7. A finer k-mesh changed 14 cases' energies by 0.003 eV on average (0.4% of their mean size), and by at most 0.01.", "Molecules and crystals passed our check of the changes between like cases, against measured or tabulated enthalpies, which include the vibrations that these energies lack. r²SCAN+rVV10's mean errors, with their shares of the enthalpies' mean size, were 0.17 eV (5%) for 19 sublimations of halides, 0.10 eV (9%) for 13 gaseous dimers and adducts, 0.31 eV (33%) for 9 gas reactions that each exchange two to four F for Cl (half of it from InF₃ alone) and 0.33 eV (35%) for 4 reactions that form gaseous acetylacetonates. In the first two groups its values mostly lie above the enthalpies. On r²SCAN+rVV10's structures the four shares were 4, 8, 50 and 52% in HSE06-D3(BJ); 11, 10, 39 and 46% in rev-vdW-DF2; 43, 42, 41 and 53% in RPBE; 4, 5, 35 and 24% in ωB97M-V.", "Energies are electronic ones, extrapolated to no smearing, with no zero-point, thermal or entropy terms and no spin–orbit coupling. They hold for this slab and coverage, and the slab's size wasn't varied for this case.", "Products in which the halogen has also taken the site of one of the surface's O weren't sought, so the series leave out the few that turned up. "], "doubts": ["Some of these results are doubtful; see the notes after them."], "reacting_bonds": {"site_and_mechanism": "S goes to a bridging O of the same Zr atom", "bonds_to_form": ["Cl112–Zr99", "S109–O102"], "bonds_to_break": ["S109–Cl112"], "bonds_free_to_break_or_stay": ["O102–Zr99"]}, "outcome": "Two saddles were found on the path. ", "values": [{"quantity": "barrier", "definition": "The energy of saddle 1 less that of the adsorbed complex. It's the path's largest rise from a minimum to a later saddle. The path itself starts 0.20 eV above the latter, and no barrier between those two was calculated. Each method takes its own largest such value, among the sound states that it calculated, so in RPBE it's from the adsorbed complex to saddle 2.", "eV": {"r²SCAN+rVV10": 0.35, "HSE06-D3(BJ)": 0.34, "rev-vdW-DF2": 0.32, "RPBE": 0.47, "ωB97M-V": 0.44}, "agreement": "The slab's 4 methods with dispersion span 0.12 eV, or 34% of r²SCAN+rVV10's value.", "zero_point_term_to_add_eV": {"r²SCAN+rVV10": -0.01}}, {"quantity": "saddle's energy from the gas", "definition": "The energy of saddle 1 less that of the reactants apart. It's negative where the saddle lies below the gas's level. Each method takes its own largest such value, among the sound states that it calculated, so in RPBE it's from the reactants apart to saddle 2.", "eV": {"r²SCAN+rVV10": -0.6, "HSE06-D3(BJ)": -0.66, "rev-vdW-DF2": -0.42, "RPBE": 0.74, "ωB97M-V": -0.62}, "agreement": "The slab's 4 methods with dispersion agree on the sign, and span 0.24 eV, or 40% of r²SCAN+rVV10's value. RPBE, without dispersion, has the opposite sign to r²SCAN+rVV10.", "zero_point_term_to_add_eV": {"r²SCAN+rVV10": 0.01}}, {"quantity": "reverse barrier", "definition": "The energy of saddle 1 less that of the path's end. It's the largest such rise on the way back from the path's end. Each method takes its own largest such value, among the sound states that it calculated, so in RPBE it's from the path's end to saddle 2.", "eV": {"r²SCAN+rVV10": 1.57, "HSE06-D3(BJ)": 1.76, "rev-vdW-DF2": 1.26, "RPBE": 1.07, "ωB97M-V": 1.76}, "agreement": "The slab's 4 methods with dispersion span 0.50 eV, or 32% of r²SCAN+rVV10's value.", "zero_point_term_to_add_eV": {"r²SCAN+rVV10": -0.05}}, {"quantity": "largest rise", "definition": "Each method's own largest rise from one state to a later one, between the reactants and the products, among the states that it calculated. In r²SCAN+rVV10 it's from the adsorbed complex to saddle 1.", "eV": {"r²SCAN+rVV10": 0.35, "HSE06-D3(BJ)": 0.34, "rev-vdW-DF2": 0.32, "RPBE": 0.74, "ωB97M-V": 0.44}, "agreement": "The slab's 4 methods with dispersion span 0.12 eV, or 34% of r²SCAN+rVV10's value.", "zero_point_term_to_add_eV": {"r²SCAN+rVV10": -0.01}}, {"quantity": "adsorption energy", "definition": "The energy of intermediate 1 less that of the reactants apart. It's negative where the gas binds. That state is a chemically bound adduct, with S109–O102 formed. Only places near the reacting sites were searched.", "eV": {"r²SCAN+rVV10": -0.99, "HSE06-D3(BJ)": -1.18, "rev-vdW-DF2": -0.72, "RPBE": 0.58, "ωB97M-V": -1.0}, "agreement": "The slab's 4 methods with dispersion agree on the sign, and span 0.46 eV, or 46% of r²SCAN+rVV10's value. RPBE, without dispersion, has the opposite sign to r²SCAN+rVV10.", "zero_point_term_to_add_eV": {"r²SCAN+rVV10": 0.04}}, {"quantity": "reaction energy", "definition": "The energy of the path's end less that of the reactants apart. It's negative where the step releases energy. The product is the minimum in which this path ends, and may not be the lowest.", "eV": {"r²SCAN+rVV10": -2.17, "HSE06-D3(BJ)": -2.42, "rev-vdW-DF2": -1.67, "RPBE": -0.33, "ωB97M-V": -2.38}, "agreement": "The slab's 4 methods with dispersion agree on the sign, and span 0.75 eV, or 35% of r²SCAN+rVV10's value. RPBE, without dispersion, has the same sign as r²SCAN+rVV10.", "zero_point_term_to_add_eV": {"r²SCAN+rVV10": 0.06}}, {"quantity": "reaction energy to the lowest product found", "definition": "The same equation's energy, to the product in which the path that was first chosen ends. This case's series take this value. Its route or site: S goes to a bridging O of the same Zr atom. In it Zr99 is bonded to O78, O75, O96, O102, O105, O106, Cl113 and Cl112; O106 is bonded to S109, Zr82 and Zr99; S109 is bonded to O110, O111, O106 and Cl112; Cl113 is bonded to Zr89, Zr99 and Zr84.", "eV": {"r²SCAN+rVV10": -3.46, "HSE06-D3(BJ)": -3.63, "rev-vdW-DF2": -2.89, "RPBE": -1.44, "ωB97M-V": -3.71}, "agreement": "The slab's 4 methods with dispersion agree on the sign, and span 0.82 eV, or 24% of r²SCAN+rVV10's value. RPBE, without dispersion, has the same sign as r²SCAN+rVV10."}], "rate_constants": {"about": "log₁₀ of rates in s⁻¹ over one saddle at one site, by harmonic transition-state theory. Each takes its method's energies, and r²SCAN+rVV10's quantum vibrations of the atoms that the zero-point terms cover, with those under 50 cm⁻¹ raised to that. The spread is that of the methods with dispersion. It isn't the whole error, since tunnelling, other paths, anharmonic motion and the other atoms' entropy are left out. None is given where a barrier is too low for the theory, or from a molecule that the method binds by under 3kT. They haven't been checked against measurements, and aren't rates of growth or etching.", "tables": [{"of": "From the gas over saddle 1. It's for a free site and an ideal gas at 1 Torr, and holds while adsorbed molecules mostly desorb again. None is given where they would mostly fill the site.", "rates": [{"celsius": 150, "log10_per_second": {"r²SCAN+rVV10": null, "HSE06-D3(BJ)": null, "rev-vdW-DF2": 4.6, "RPBE": -8.9, "ωB97M-V": null}}, {"celsius": 250, "log10_per_second": {"r²SCAN+rVV10": null, "HSE06-D3(BJ)": null, "rev-vdW-DF2": 3.8, "RPBE": -7.1, "ωB97M-V": null}}, {"celsius": 350, "log10_per_second": {"r²SCAN+rVV10": null, "HSE06-D3(BJ)": null, "rev-vdW-DF2": 3.3, "RPBE": -5.8, "ωB97M-V": null}}]}, {"of": "From the adsorbed complex over saddle 1. The molecule can desorb instead, so this doesn't rank gases by how readily they react.", "rates": [{"celsius": 150, "log10_per_second": {"r²SCAN+rVV10": 8.3, "HSE06-D3(BJ)": 8.4, "rev-vdW-DF2": 8.7, "RPBE": null, "ωB97M-V": 7.2}, "spread_in_decades": 1.5}, {"celsius": 250, "log10_per_second": {"r²SCAN+rVV10": 9.1, "HSE06-D3(BJ)": 9.2, "rev-vdW-DF2": 9.4, "RPBE": null, "ωB97M-V": 8.2}, "spread_in_decades": 1.2}, {"celsius": 350, "log10_per_second": {"r²SCAN+rVV10": 9.6, "HSE06-D3(BJ)": 9.7, "rev-vdW-DF2": 9.9, "RPBE": null, "ωB97M-V": 8.9}, "spread_in_decades": 1.0}]}, {"of": "Backwards from the path's end over saddle 1.", "rates": [{"celsius": 150, "log10_per_second": {"r²SCAN+rVV10": -5.5, "HSE06-D3(BJ)": -7.7, "rev-vdW-DF2": -1.7, "RPBE": 0.7, "ωB97M-V": -7.8}, "spread_in_decades": 6.1}, {"celsius": 250, "log10_per_second": {"r²SCAN+rVV10": -2.0, "HSE06-D3(BJ)": -3.8, "rev-vdW-DF2": 1.1, "RPBE": 3.1, "ωB97M-V": -3.8}, "spread_in_decades": 4.9}, {"celsius": 350, "log10_per_second": {"r²SCAN+rVV10": 0.4, "HSE06-D3(BJ)": -1.1, "rev-vdW-DF2": 3.0, "RPBE": 4.6, "ωB97M-V": -1.1}, "spread_in_decades": 4.1}]}]}, "notes": ["The ligand lands beside the reacting atom, on Zr89 and Zr84, and not Zr99."], "states": {"about": "All of these are r²SCAN+rVV10's, unless a key names another method. An atom's number is its place in the cell, and a bonded neighbour is any atom within about 1.3 times the sum of the covalent radii, which at a saddle can be a mere contact. Energies count from the surface before the step, with any arriving gas far away. An imaginary wavenumber is from DFT's curvature along a direction that the optimiser's model gave, so its size is a lower limit. Stiff vibrations are the harmonic ones above 1300 cm⁻¹, of the atoms around the reacting bonds alone. A slab's gap and edges are those of the whole thin slab at its k-points, surface states and underside included, so they aren't the material's own. Where a molecule has no bound empty level, its LUMO is a state of its box. The dipole is the whole cell's, and is positive where its positive end is on top.", "in_order": [{"state": "the surface before the step", "is": "a minimum", "lengths_Å": {"O102–Zr99": 2.28}, "bonded_neighbours_Å": {"Zr99": "O106 1.98, O75 2.00, O96 2.13, O78 2.26, O105 2.27, O102 2.28", "O102": "Zr89 2.11, Zr92 2.24, Zr99 2.28"}, "bader_charges_e": {"Zr99": 2.65, "O102": -1.36}, "gap_eV": {"r²SCAN+rVV10": 4.17, "HSE06-D3(BJ)": 5.26}, "band_edges_from_the_vacuum_eV": {"r²SCAN+rVV10": {"highest_filled": -6.88, "lowest_empty": -2.71}, "HSE06-D3(BJ)": {"highest_filled": -7.57, "lowest_empty": -2.31}}, "dipole_e_Å": 0.0}, {"state": "the arriving gas", "is": "a molecule of SO₂Cl₂", "lengths_Å": {"S109–Cl112": 2.03}, "stiff_vibrations_per_cm": [1442], "bonded_neighbours_Å": {"S109": "O111 1.42, O110 1.42, Cl113 2.03, Cl112 2.03", "Cl112": "S109 2.03"}, "bader_charges_e": {"S109": 2.97, "Cl112": -0.21}, "homo_lumo_gap_eV": {"r²SCAN+rVV10": 4.77, "HSE06-D3(BJ)": 5.97}}, {"state": "the adsorbed complex", "is": "a minimum off the path, the lowest that was found with the gas whole (but for the path's own adduct), which may lie at another site", "energy_eV": -0.95, "lengths_Å": {"S109–Cl112": 1.99, "O110–Zr92": 2.5, "O111–Zr90": 2.56}, "stiff_vibrations_per_cm": [1365], "bonded_neighbours_Å": {"Zr90": "O95 2.06, O76 2.12, O81 2.12, O69 2.14, O100 2.14, O85 2.18, O111 2.56", "Zr92": "O71 2.04, O85 2.09, O104 2.10, O95 2.20, O80 2.23, O102 2.24, O110 2.50", "S109": "O110 1.43, O111 1.43, Cl112 1.99, Cl113 2.00", "O110": "S109 1.43, Zr92 2.50", "O111": "S109 1.43, Zr90 2.56", "Cl112": "S109 1.99"}, "bader_charges_e": {"Zr90": 2.66, "Zr92": 2.67, "S109": 2.94, "O110": -1.32, "O111": -1.33, "Cl112": -0.14, "sum over the atoms from the gas": 0.0}, "gap_eV": {"r²SCAN+rVV10": 1.86, "HSE06-D3(BJ)": 2.94}, "dipole_e_Å": 0.69, "other_bonds_since_the_reactants": "Zr90–O111 and Zr92–O110 formed"}, {"state": "the path's start", "is": "a minimum", "energy_eV": -0.75, "lengths_Å": {"Cl112–Zr99": 3.65, "S109–O102": 2.84, "S109–Cl112": 2.02, "O102–Zr99": 2.22}, "other_bonds_since_the_reactants": "Zr89–O111 formed"}, {"state": "saddle 1", "is": "a saddle", "energy_eV": -0.6, "lengths_Å": {"Cl112–Zr99": 3.14, "S109–O102": 2.28, "S109–Cl112": 2.05, "O102–Zr99": 2.24}, "angles_deg": {"S109–Cl112–Zr99": 96, "O102–Zr99–Cl112": 62, "Cl112–S109–O102": 82, "Zr99–O102–S109": 120}, "imaginary_wavenumber_per_cm": 166, "bonded_neighbours_Å": {"Zr99": "O106 1.99, O75 2.00, O96 2.10, O102 2.24, O105 2.27, O78 2.28, Cl112 3.14", "O102": "Zr89 2.17, Zr99 2.24, Zr92 2.32", "S109": "O110 1.44, O111 1.45, Cl113 2.05, Cl112 2.05", "Cl112": "S109 2.05, Zr99 3.14"}, "bader_charges_e": {"Zr99": 2.65, "O102": -1.3, "S109": 2.86, "Cl112": -0.18, "sum over the atoms from the gas": -0.13}, "gap_eV": {"r²SCAN+rVV10": 2.04, "HSE06-D3(BJ)": 3.12}, "dipole_e_Å": 0.27, "other_bonds_since_the_reactants": "Zr89–O111 and Zr92–O110 formed"}, {"state": "intermediate 1", "is": "a minimum", "energy_eV": -0.99, "lengths_Å": {"Cl112–Zr99": 2.8, "S109–O102": 1.68, "S109–Cl112": 2.2, "O102–Zr99": 2.33}, "bonded_neighbours_Å": {"Zr99": "O106 1.99, O75 2.03, O96 2.04, O105 2.24, O78 2.31, O102 2.33, Cl112 2.80", "O102": "S109 1.68, Zr89 2.29, Zr99 2.33, Zr92 2.51", "S109": "O110 1.48, O111 1.49, O102 1.68, Cl113 2.15, Cl112 2.20, Zr89 3.06, Zr92 3.16", "Cl112": "S109 2.20, Zr99 2.80"}, "bader_charges_e": {"Zr99": 2.64, "O102": -1.29, "S109": 2.96, "Cl112": -0.28, "sum over the atoms from the gas": -0.22}, "gap_eV": {"r²SCAN+rVV10": 2.16, "HSE06-D3(BJ)": 3.23}, "dipole_e_Å": -0.33, "other_bonds_since_the_reactants": "Zr89–S109, Zr89–O111, Zr92–S109 and Zr92–O110 formed"}, {"state": "saddle 2", "is": "a saddle", "energy_eV": -0.91, "lengths_Å": {"Cl112–Zr99": 2.62, "S109–O102": 1.6, "S109–Cl112": 2.53, "O102–Zr99": 2.39}, "angles_deg": {"S109–Cl112–Zr99": 88, "O102–Zr99–Cl112": 65, "Cl112–S109–O102": 78, "Zr99–O102–S109": 127}, "imaginary_wavenumber_per_cm": 86, "bonded_neighbours_Å": {"Zr99": "O106 2.00, O96 2.02, O75 2.08, O105 2.24, O78 2.29, O102 2.39, Cl112 2.62", "O102": "S109 1.60, Zr99 2.39, Zr89 2.44, Zr92 2.46", "S109": "O111 1.47, O110 1.48, O102 1.60, Cl113 2.11, Cl112 2.53, Zr89 3.05, Zr92 3.08", "Cl112": "S109 2.53, Zr99 2.62"}, "bader_charges_e": {"Zr99": 2.64, "O102": -1.32, "S109": 3.11, "Cl112": -0.49, "sum over the atoms from the gas": -0.22}, "gap_eV": {"r²SCAN+rVV10": 1.7, "HSE06-D3(BJ)": 2.68}, "dipole_e_Å": -0.25, "other_bonds_since_the_reactants": "Zr89–S109, Zr89–O111, Zr92–S109 and Zr92–O110 formed"}, {"state": "the path's end", "is": "a minimum", "energy_eV": -2.17, "lengths_Å": {"Cl112–Zr99": 3.52, "S109–O102": 1.54, "S109–Cl112": 3.3, "O102–Zr99": 2.63}, "stiff_vibrations_per_cm": [1369], "bonded_neighbours_Å": {"Zr99": "O106 1.97, O75 2.01, O96 2.03, O105 2.20, O78 2.21, O102 2.63", "O102": "S109 1.54, Zr92 2.45, Zr89 2.51, Zr99 2.63", "S109": "O111 1.42, O110 1.46, O102 1.54, Cl113 2.00, Zr92 2.96", "Cl112": "Zr89 2.57, Zr84 2.88"}, "bader_charges_e": {"Zr99": 2.63, "O102": -1.41, "S109": 3.48, "Cl112": -0.7, "sum over the atoms from the gas": -0.1}, "gap_eV": {"r²SCAN+rVV10": 4.05, "HSE06-D3(BJ)": 5.15}, "dipole_e_Å": -0.18, "other_bonds_since_the_reactants": "Zr84–Cl112, Zr89–Cl112, Zr92–S109 and Zr92–O110 formed"}]}, "structures": {"about": "Positions in Å of the reacting groups and the atoms that hold them, with the vacuum along +z. The minima and saddles are r²SCAN+rVV10's. The slab is periodic in its plane, so two bonded atoms may be printed a cell apart.", "the path's start": "O75 -0.23 2.81 12.30; O78 -3.10 3.65 12.67; Zr84 -4.23 5.54 13.39; Zr89 -4.29 2.07 13.41; Zr92 -1.81 -0.42 13.67; O96 0.11 5.24 13.88; Zr99 -1.18 3.55 13.88; O102 -2.32 1.67 14.17; O105 -2.34 5.45 14.37; O106 0.34 2.67 14.81; S109 -3.44 1.13 16.73; O110 -2.68 -0.01 16.39; O111 -4.46 1.67 15.88; Cl112 -2.20 2.63 17.26; Cl113 -4.35 0.75 18.48", "saddle 1": "O75 -0.25 2.80 12.30; O78 -3.09 3.64 12.67; Zr84 -4.22 5.54 13.38; Zr89 -4.31 2.07 13.42; Zr92 -1.79 -0.46 13.69; O96 0.11 5.26 13.89; Zr99 -1.16 3.59 13.90; O102 -2.34 1.72 14.26; O105 -2.34 5.47 14.36; O106 0.37 2.69 14.79; S109 -3.07 1.21 16.37; O110 -2.25 0.04 16.13; O111 -4.35 1.50 15.76; Cl112 -2.05 2.93 16.83; Cl113 -3.66 0.87 18.30", "saddle 2": "O75 -0.33 2.69 12.38; O78 -3.07 3.56 12.78; Zr84 -4.20 5.52 13.37; Zr89 -4.41 2.08 13.46; Zr92 -1.74 -0.62 13.71; O96 0.12 5.29 13.82; Zr99 -1.13 3.71 13.99; O102 -2.24 1.65 14.51; O105 -2.30 5.60 14.26; O106 0.42 2.76 14.82; S109 -2.84 1.21 15.93; O110 -2.32 -0.17 15.89; O111 -4.27 1.43 15.68; Cl112 -2.32 3.66 16.33; Cl113 -2.77 1.26 18.04", "the path's end": "O75 -0.24 2.89 12.31; O78 -2.96 3.53 12.75; Zr84 -4.21 5.53 13.43; Zr89 -4.40 2.18 13.49; Zr92 -1.70 -0.57 13.67; O96 0.17 5.34 13.90; Zr99 -1.09 3.75 13.91; O102 -2.30 1.56 14.72; O105 -2.25 5.58 14.30; O106 0.34 2.72 14.79; S109 -2.33 0.95 16.13; O110 -1.46 -0.21 16.03; O111 -3.65 0.76 16.61; Cl112 -4.17 3.64 15.60; Cl113 -1.41 2.26 17.33"}, "notes_on_the_results": {"doubts": ["In the adsorbed complex, from which the barrier counts, the gas is bonded to Zr90 and Zr92 and not to the reacting site. In r²SCAN+rVV10 0.20 eV of that value is its move from there to the path's start."]}, "run_times": ["search for a molecule's low forms with the learned potential OrbMol-v2 (5 atoms): 14 s on 8 vCPUs (AMD EPYC).", "search for the step's paths with the learned potential PET-MAD and D3(BJ) (113 atoms): 6,214 s on 16 vCPUs (AMD EPYC).", "r²SCAN+rVV10 relaxation, with the learned potential PET-MAD choosing the steps, 10 runs (108 to 113 atoms): 33 to 140 s each on 16 vCPUs (AMD EPYC, AMD EPYC 9755, AMD EPYC 9R45, Intel Xeon, Intel Xeon 6975P-C, Intel Xeon Platinum 8488C).", "r²SCAN+rVV10 single point, with a search for lower electronic states, 18 runs (108 to 113 atoms): 59 to 375 s each on 16 vCPUs (AMD EPYC, AMD EPYC 9755, Intel Xeon, Intel Xeon 6975P-C, Intel Xeon Platinum 8488C).", "r²SCAN+rVV10 relaxation of a molecule in the DFT code, with the learned potential PET-MAD choosing the steps (5 atoms): 28 s on 8 vCPUs (AMD EPYC).", "r²SCAN+rVV10 single point of a molecule in the DFT code, with a search for lower electronic states (5 atoms): 22 s on 8 vCPUs (AMD EPYC).", "r²SCAN+rVV10 search for saddles and their ends in the DFT code, with the learned potential PET-MAD choosing the steps (113 atoms): 1,345 s on 16 vCPUs (Intel Xeon).", "search for the lowest product with the learned potential PET-MAD and D3(BJ) (113 atoms): 503 s on 16 vCPUs (Intel Xeon).", "rev-vdW-DF2 single point of a molecule in the DFT code, with a search for lower electronic states (5 atoms): 23 s on 8 vCPUs (AMD EPYC).", "RPBE single point of a molecule in the DFT code, with a search for lower electronic states (5 atoms): 12 s on 8 vCPUs (AMD EPYC).", "HSE06-D3(BJ) single point of a molecule in the DFT code, with a search for lower electronic states (5 atoms): 20 s on 8 vCPUs (AMD EPYC).", "ωB97M-V single point of a molecule in the DFT code, with a search for lower electronic states (5 atoms): 39 s on 8 vCPUs (AMD EPYC).", "rev-vdW-DF2 single point, with a search for lower electronic states (108 atoms): 33 s on 16 vCPUs (AMD EPYC).", "RPBE single point, with a search for lower electronic states (108 atoms): 26 s on 16 vCPUs (AMD EPYC).", "HSE06-D3(BJ) single point, with a search for lower electronic states (108 atoms): 19 s on one H200.", "ωB97M-V single point, with a search for lower electronic states (108 atoms): 31 s on one H200.", "rev-vdW-DF2 single points on 3 structures in the DFT code, with a search for lower electronic states (113 atoms): 291 s on 16 vCPUs (AMD EPYC).", "RPBE single points on 3 structures in the DFT code, with a search for lower electronic states (113 atoms): 188 s on 16 vCPUs (Intel Xeon).", "HSE06-D3(BJ) single points on 3 structures in the DFT code, with a search for lower electronic states (113 atoms): 1,390 s on 16 vCPUs (Intel Xeon).", "ωB97M-V single points on 3 structures in the DFT code, with a search for lower electronic states (113 atoms): 9,650 s on 16 vCPUs (Intel Xeon).", "r²SCAN+rVV10 force constants by finite differences in the DFT code, 10 runs (108 to 113 atoms): 280 to 1,350 s each on 16 vCPUs (AMD EPYC, AMD EPYC 9755, Intel Xeon).", "r²SCAN+rVV10 force constants by finite differences in the DFT code (5 atoms): 74 s on 8 vCPUs (AMD EPYC).", "r²SCAN+rVV10 search for a saddle and its ends in the DFT code, with the learned potential PET-MAD choosing the steps, 2 runs (113 atoms): 410 to 803 s each on 16 vCPUs (AMD EPYC 9755, Intel Xeon Platinum 8488C).", "rev-vdW-DF2 single points on 4 structures in the DFT code, with a search for lower electronic states (113 atoms): 373 s on 16 vCPUs (AMD EPYC 9755).", "RPBE single points on 4 structures in the DFT code, with a search for lower electronic states (113 atoms): 247 s on 16 vCPUs (AMD EPYC 9755).", "HSE06-D3(BJ) single points on 4 structures in the DFT code, with a search for lower electronic states (113 atoms): 65 s on one H100.", "ωB97M-V single points on 4 structures in the DFT code, with a search for lower electronic states (113 atoms): 155 s on one H100."]}